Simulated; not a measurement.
{"formula": "Ba4P2O", "space_group": "Cmce", "property": "core-level binding energy in X-ray photoemission", "of": {"line": "O 1s"}, "method": {"name": "HSE06 without the valence electrons' spin–orbit coupling, with a core electron taken out of one atom in a supercell of 56 atoms, and the valence electrons relaxed (ΔSCF)", "program": "dft", "known_error": "In our tests without moments, this calculation in HSE06 missed 25 measured lines of B to Ti by 0.45 eV on average, mostly on the low side."}, "notes": ["The hole leaves the supercell charged. The DFT code adds 0.22 eV for its periodic images, with the electrons' permittivity of 6.6 to 7.6 that it gives in r²SCAN.", "Counted from the valence band's top, an energy tells as much of that top as of the atom's charge, and a spectrum that is counted from the Fermi level would lie higher.", "The energies are the calculation's own, with no measured line to set their scale. In the supercell, the DFT code's search for a lower state of the electrons was off. Satellites, vibrations and surfaces are left out.", "The remaining notes are on the crystal's structure and ground state.", "The gap in r²SCAN+rVV10 is typically 20 to 30% too narrow, by our tests."], "structure": {"cell": {"a": 7.13, "b": 16.552, "c": 7.447}, "sites": [["Ba", "8e", 0.25, 0.0178, 0.25], ["Ba", "8f", 0, 0.1763, 0.9414], ["P", "8f", 0, 0.1351, 0.5214], ["O", "4a", 0, 0, 0]], "relaxed_in": "r²SCAN+rVV10", "starting_structure": "a calculated one from the Materials Project"}, "values": {"binding_energy_from_the_valence_band_top_eV": 527.45, "counted_from": "the valence band's top"}, "ground_state": {"method": "r²SCAN+rVV10", "program": "dft", "energy_above_hull_meV_per_atom": 0, "magnetic_order": "none"}, "notes_on_the_results": {"notes": ["The same calculation in plain r²SCAN gives 528.43 eV. Part of that difference is the core's own, and alike in all of the element's crystals."]}, "run_times": {"this_property": ["HSE06 single point (14 atoms, 3×3×3 k-mesh): 20 s on 16 vCPUs (AMD EPYC).", "r²SCAN DFPT permittivity and Born charges with their ground state (14 atoms, 48 k-points, 6×6×6 k-mesh for the density and further k-points of its own for the field's response): 75 s on 16 vCPUs (AMD EPYC).", "pydefect, image-charge correction: 1 s on 4 vCPUs (Intel Xeon).", "HSE06 ΔSCF core-level binding energy from a ground state and a spin-polarised core-hole run (56 atoms, 4 k-points): 16 min on 32 vCPUs (Intel Xeon).", "r²SCAN+rVV10 single point (14 atoms, 16 k-points): 14 s on 4 vCPUs (AMD EPYC).", "r²SCAN single point (14 atoms, 16 k-points): 16 s on 4 vCPUs (AMD EPYC).", "r²SCAN ΔSCF core-level binding energy from a ground state and a spin-polarised core-hole run (56 atoms, 4 k-points): 49 s on 16 vCPUs (AMD EPYC).", "Together these used 9.4 vCPU-hours."]}}